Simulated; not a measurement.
{"material": "amorphous Si₅₀Ti₂₅La₁₆Sr₉ oxide", "nominal_atomic_percent": {"La": 5.65, "O": 64.66, "Si": 17.67, "Sr": 3.18, "Ti": 8.83}, "how_its_cells_were_made": "The learned potential PET-MAD-S 1.6 cooled 6 melts of about 102 atoms (starting temperature 3800 to 4200 K) at 84 to 93 K/ps, with its pressure corrected to DFT's, to 45% of their starting temperature, and then to 300 K in a few ps. VASP, in r²SCAN+rVV10 without spin, then relaxed each glass's atoms and volume at 0 K. Springs kept the hot anions from pairing. So fast a quench leaves more disorder than a real glass has, and the composition may really crystallise or unmix.", "cells": 6, "density": {"method": "The volume that VASP's r²SCAN+rVV10 gave after the learned potential's quench.", "known_error": "It was 4% from the measured density (root mean square) in 45 oxide glasses and dense films.", "g_per_cm3": 3.66}, "thermal_conductivity": {"method": "Calculated by the harmonic theory of Allen and Feldman, in r²SCAN+rVV10 without spin, by our plane-wave PAW DFT code. That relaxed each cell's atoms again at its volume, to 0.003 eV/Å, and found its force constants by perturbation theory, at 500 eV and Γ. They were interpolated to 4×4×4 wavevectors, with the long-ranged forces of the Born charges. A mode's diffusivity sums its couplings to the others by the heat flux, and we gave that sum's delta function a Gaussian's standard deviation of 1.2 to 1.3 meV, which is four spacings of the lower half of the modes. The modes have Bose–Einstein statistics, and the structure is frozen at every temperature. Anharmonicity, the long free paths of sound waves, any electrons' heat and a film's interfaces are left out.", "known_error": "It usually reads low, and it failed its check on films. For about 55 bulk oxide glasses at room temperature, it gave a median 0.8 of the measured value, and 0.65 to 1.1 for eight in ten. About a quarter of those were measured as diffusivities, which we multiplied by our own heat capacities. For 19 oxide and nitride films the median was 0.8 too, but that range was 0.5 to 1.6, and it predicted the changes between one laboratory's films no better than assuming none. In–Zn and In–Ga–Zn oxides read 0.45 to 0.75, and no oxide of Hf or Zr could be checked. Other temperatures are nearly unchecked, and the cold values can be much lower still, as Si₃N₄'s was at 100 K.", "numerical_tests": "In tests on three to fourteen oxide cells each, other k-points, a higher cutoff or HSE06 moved the value at 300 K by under 2%. Twice the atoms moved Al₂O₃'s by 2%, and SiO₂'s by −1 ± 8%. VASP's force constants, with our own sum, agreed within 3% in two cells.", "cautions": ["Some of these results are doubtful; see the notes after them."], "at_300_k_w_per_m_k": 0.731, "its_standard_error_over_the_cells": 0.02, "by_cell_at_300_k_w_per_m_k": {"1": 0.673, "2": 0.669, "3": 0.74, "4": 0.72, "5": 0.813, "6": 0.769}, "thermal_diffusivity_at_300_k_mm2_per_s": 0.357, "by_temperature_w_per_m_k": {"100 K": 0.387, "150 K": 0.521, "200 K": 0.614, "250 K": 0.681, "300 K": 0.731, "400 K": 0.798, "500 K": 0.84, "600 K": 0.866}, "notes_on_the_results": {"cautions": ["In cell 6, some interpolated modes away from Γ are imaginary, and are left out."]}}, "minimum_thermal_conductivity": {"method": "Cahill and Pohl's formula, for comparison, with the speeds of sound from Voigt's averages of VASP's r²SCAN+rVV10 elastic constants. For those a learned potential proposed how the ions follow a strain.", "known_error": "For about 75 oxides and nitrides, the value at 300 K was a median 1.0 times the measured one, and 0.7 to 1.6 for eight in ten. Such cells' Young's moduli average about a fifth under the measured ones, so the speeds are probably a tenth low.", "longitudinal_and_transverse_speeds_km_per_s": [5.29, 2.89], "at_300_k_w_per_m_k": 0.96, "at_high_temperature_w_per_m_k": 1.1}, "thermodynamics": {"method": "Our harmonic sums over the same r²SCAN+rVV10 modes of our DFT code, at constant volume.", "known_error": "They weren't checked against measurements. They leave out anharmonicity, expansion, the glass transition and the configurational entropy.", "heat_capacity_j_per_g_k": {"100 K": 0.228, "150 K": 0.341, "200 K": 0.43, "250 K": 0.502, "300 K": 0.559, "400 K": 0.641, "500 K": 0.693, "600 K": 0.727}, "vibrational_entropy_at_300_k_j_per_k_and_mole_of_atoms": 17.6, "zero_point_energy_mev_per_atom": 85.4}, "vibrations": {"method": "Our sums over the same harmonic r²SCAN+rVV10 modes and Allen–Feldman diffusivities of our DFT code, with the cells pooled. A participation ratio is 1 where all atoms share a mode's energy equally.", "known_error": "They weren't checked against measurements. In four cells of various glasses, VASP's wavenumbers agreed within about 5 cm⁻¹ (root mean square). So small a cell describes the lowest band poorly, and overstates a localised mode's participation ratio.", "columns": ["per cent of the modes", "their mean diffusivity in mm²/s", "per cent of the conductivity at 300 K", "their mean participation ratio at Γ", "per cent of the infrared intensity at Γ, by the Born charges of every cell"], "by_wavenumber_per_cm": {"0 to 100": [8.5, 0.632, 22.0, 0.22, 0.8], "100 to 200": [15.6, 0.452, 28.1, 0.38, 3.6], "200 to 300": [14.8, 0.334, 18.3, 0.44, 5.7], "300 to 400": [13.0, 0.302, 13.0, 0.4, 9.9], "400 to 500": [11.4, 0.268, 8.8, 0.38, 10.8], "500 to 600": [7.4, 0.227, 4.1, 0.3, 7.0], "600 to 700": [5.3, 0.159, 1.6, 0.2, 7.6], "700 to 800": [5.0, 0.141, 1.1, 0.19, 8.8], "800 to 900": [4.7, 0.127, 0.7, 0.13, 13.9], "900 to 1000": [6.9, 0.184, 1.2, 0.17, 16.6], "1000 to 1100": [5.7, 0.234, 0.9, 0.16, 12.2], "1100 to 1200": [1.7, 0.186, 0.2, 0.07, 3.1]}}, "dielectric_response": {"method": "Perturbation theory in r²SCAN+rVV10 by our DFT code, on a shifted 2×2×2 mesh, with the ions' part from the harmonic modes at Γ. One soft mode can dominate that part in a cell, so these are medians over every cell.", "known_error": "These weren't themselves checked against measurements. In 356 oxide cells both constants were a median 2% above those of a method in VASP, whose static constant erred by about 25% against measured oxides. That one was 1.6 to 1.8 times too high for five of nine films with much La or Zr, and only 0.4 to 0.6 of the four highest measured constants, those of Nb₂O₅, SrTa₂O₆, LaLuO₃ and a bismuth borate.", "electronic_dielectric_constant": 3.2, "static_dielectric_constant": 11.4, "mean_born_charges_e": {"La": 4.07, "O": -1.97, "Si": 3.42, "Sr": 2.6, "Ti": 4.11}}, "run_times": ["r²SCAN+rVV10 relaxation, perturbation theory with a field and Allen–Feldman sums in our DFT code, 6 runs (99 to 104 atoms): 494 to 715 s each on 16 vCPUs (AMD EPYC)."]}